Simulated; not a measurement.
{"material": "amorphous Nb₀.₈Ti₀.₂O₂.₀₆N₀.₂₃ on 4H-SiC", "family": "amorphous insulators on GaN and silicon carbide", "design": {"channel": "4H-SiC", "host": "Nb", "guest": "Ti", "share": 0.2, "nitrogen": 0.1}, "what": "one periodic stack of amorphous Nb₀.₈Ti₀.₂O₂.₀₆N₀.₂₃ and 4H-SiC(0001), with two interfaces", "formula": "Nb24Ti6C120H24N8O72Si120", "method": "Quenched from the melt with the learned potential PET-MAD, and partly relaxed in r²SCAN with the channel's inner planes held. The barriers use this stack's line-up, HSE06 edges for the channel, and dielectric-dependent PBE0 edges for the vibrating glass. The channel is two mirrored halves, whose backs are capped with hydrogen and face each other across a gap.", "check_against_measurements": {"summary": "Barriers for holes were compared with 18 photoemission values from three groups, mostly of simple oxides on GaN. A change of insulator within one group's values was 0.63 eV off, against 1.03 eV for predicting no change, but among the metal oxides alone it was hardly better than predicting no change. Barriers for electrons failed the same check (1.6 eV off, no better than no change), and oxynitrides, the interface's own dipole and the other properties are unchecked.", "properties": {"barrier for holes": {"bar": "missed, with an error in a change of 0.63 eV, where 0.5 was allowed and predicting no change gives 1.03", "least_change_taken_as_resolved": "0.65 eV"}}, "failed": {"barrier for electrons": "an error in a change of 1.63 eV, against a bar of 0.50 and 1.60 for predicting no change"}}, "known_limit": "Against 12 measured cases on GaN and SiC, ten of this method's conduction edges were within about 0.8 eV, as often high as low. MgO's was about 3 eV too low, and that of an oxide of Al and Ti 1.5 eV too high. So a change in the barrier for electrons between insulators was no better than predicting none.", "caveats": ["By our own rule, a cell is partly crystallised if its cations' strongest Bragg peak is over half a perfect crystal's. Glassy ones have 0.15 to 0.4 of it, and some lie between.", "The hybrid's gaps of these glasses can miss those of real films by about 2 eV either way. Silica's is 9.9 eV against a measured 8.9 (Afanas'ev and Stesmans, 2000), and MgO's barriers on GaN are 2.3 eV for holes and 0.1 for electrons, against a measured 1.2 and 2.8 (Supardan and colleagues, 2019)."], "quench_ps": 14.4, "partly_crystallised": false, "strongest_bragg_peak_of_the_cations": 0.355, "barriers_ev": {"electrons": -0.189, "holes": 1.445}, "r2scan_gap_at_one_k_point_ev": 2.213, "largest_force_left_ev_angstrom": 0.087, "structure_from_learned_potential": {"lattice_angstrom": [[9.228, 5.328, 0.0], [-9.228, 5.328, 0.0], [0.0, 0.0, 47.115]], "sites_fractional": [["Si", 0.005, 0.5047, 0.5814], ["Si", 0.172, 0.8371, 0.5813], ["Si", 0.0035, 0.0041, 0.5821], ["Si", 0.1713, 0.3407, 0.5816], ["Si", 0.3368, 0.6696, 0.5806], ["Si", 0.3386, 0.1694, 0.5808], ["Si", 0.5001, 0.5003, 0.5813], ["Si", 0.6685, 0.84, 0.5825], ["Si", 0.503, 0.002, 0.5818], ["Si", 0.6683, 0.3369, 0.5806], ["Si", 0.8367, 0.6718, 0.5848], ["Si", 0.8407, 0.1744, 0.5819], ["C", 0.17, 0.6702, 0.5678], ["C", 0.3371, 0.0027, 0.5678], ["C", 0.1705, 0.1711, 0.569], ["C", 0.3371, 0.5039, 0.5675], ["C", 0.5026, 0.8367, 0.5679], ["C", 0.5021, 0.3363, 0.5672], ["C", 0.6695, 0.6706, 0.5703], ["C", 0.8365, 0.0039, 0.5689], ["C", 0.6698, 0.1693, 0.5689], ["C", 0.8368, 0.5054, 0.5694], ["C", 0.0025, 0.8355, 0.5694], ["C", 0.0048, 0.3389, 0.5676], ["Si", 0.1671, 0.6671, 0.528], ["Si", 0.334, 0.0003, 0.5281], ["Si", 0.1671, 0.1674, 0.5285], ["Si", 0.3338, 0.5005, 0.5279], ["Si", 0.5005, 0.8339, 0.5281], ["Si", 0.5, 0.3338, 0.5278], ["Si", 0.6675, 0.6675, 0.5291], ["Si", 0.8337, 0.0006, 0.5286], ["Si", 0.6671, 0.1669, 0.5285], ["Si", 0.8341, 0.5015, 0.5287], ["Si", 0.9998, 0.8332, 0.5288], ["Si", 0.0008, 0.3343, 0.5281], ["C", 0.1667, 0.5, 0.515], ["C", 0.3333, 0.8333, 0.515], ["C", 0.1667, 1.0, 0.515], ["C", 0.3333, 0.3333, 0.515], ["C", 0.5, 0.6667, 0.515], ["C", 0.5, 0.1667, 0.515], ["C", 0.6667, 0.5, 0.515], ["C", 0.8333, 0.8333, 0.515], ["C", 0.6667, 1.0, 0.515], ["C", 0.8333, 0.3333, 0.515], ["C", 0.0, 0.6667, 0.515], ["C", 0.0, 0.1667, 0.515], ["Si", 0.1667, 0.5, 0.4748], ["Si", 0.3333, 0.8333, 0.4748], ["Si", 0.1667, 1.0, 0.4748], ["Si", 0.3333, 0.3333, 0.4748], ["Si", 0.5, 0.6667, 0.4748], ["Si", 0.5, 0.1667, 0.4748], ["Si", 0.6667, 0.5, 0.4748], ["Si", 0.8333, 0.8333, 0.4748], ["Si", 0.6667, 1.0, 0.4748], ["Si", 0.8333, 0.3333, 0.4748], ["Si", 0.0, 0.6667, 0.4748], ["Si", 0.0, 0.1667, 0.4748], ["C", 0.1667, 0.6667, 0.4614], ["C", 0.3333, 0.0, 0.4614], ["C", 0.1667, 0.1667, 0.4614], ["C", 0.3333, 0.5, 0.4614], ["C", 0.5, 0.8333, 0.4614], ["C", 0.5, 0.3333, 0.4614], ["C", 0.6667, 0.6667, 0.4614], ["C", 0.8333, 0.0, 0.4614], ["C", 0.6667, 0.1667, 0.4614], ["C", 0.8333, 0.5, 0.4614], ["C", 0.0, 0.8333, 0.4614], ["C", 0.0, 0.3333, 0.4614], ["Si", 0.1667, 0.6667, 0.4213], ["Si", 0.3333, 0.0, 0.4213], ["Si", 0.1667, 0.1667, 0.4213], ["Si", 0.3333, 0.5, 0.4213], ["Si", 0.5, 0.8333, 0.4213], ["Si", 0.5, 0.3333, 0.4213], ["Si", 0.6667, 0.6667, 0.4213], ["Si", 0.8333, 0.0, 0.4213], ["Si", 0.6667, 0.1667, 0.4213], ["Si", 0.8333, 0.5, 0.4213], ["Si", 0.0, 0.8333, 0.4213], ["Si", 0.0, 0.3333, 0.4213], ["C", 1.0, 0.5, 0.4081], ["C", 0.1667, 0.8333, 0.4081], ["C", 0.0, 0.0, 0.4081], ["C", 0.1667, 0.3333, 0.4081], ["C", 0.3333, 0.6667, 0.4081], ["C", 0.3333, 0.1667, 0.4081], ["C", 0.5, 0.5, 0.4081], ["C", 0.6667, 0.8333, 0.4081], ["C", 0.5, 1.0, 0.4081], ["C", 0.6667, 0.3333, 0.4081], ["C", 0.8333, 0.6667, 0.4081], ["C", 0.8333, 0.1667, 0.4081], ["Si", 1.0, 0.5, 0.3679], ["Si", 0.1667, 0.8333, 0.3679], ["Si", 0.0, 0.0, 0.3679], ["Si", 0.1667, 0.3333, 0.3679], ["Si", 0.3333, 0.6667, 0.3679], ["Si", 0.3333, 0.1667, 0.3679], ["Si", 0.5, 0.5, 0.3679], ["Si", 0.6667, 0.8333, 0.3679], ["Si", 0.5, 1.0, 0.3679], ["Si", 0.6667, 0.3333, 0.3679], ["Si", 0.8333, 0.6667, 0.3679], ["Si", 0.8333, 0.1667, 0.3679], ["C", 0.1667, 0.6667, 0.3545], ["C", 0.3333, 0.0, 0.3545], ["C", 0.1667, 0.1667, 0.3545], ["C", 0.3333, 0.5, 0.3545], ["C", 0.5, 0.8333, 0.3545], ["C", 0.5, 0.3333, 0.3545], ["C", 0.6667, 0.6667, 0.3545], ["C", 0.8333, 0.0, 0.3545], ["C", 0.6667, 0.1667, 0.3545], ["C", 0.8333, 0.5, 0.3545], ["C", 0.0, 0.8333, 0.3545], ["C", 0.0, 0.3333, 0.3545], ["H", 0.1667, 0.6667, 0.3318], ["H", 0.3333, 0.0, 0.3318], ["H", 0.1667, 0.1667, 0.3318], ["H", 0.3333, 0.5, 0.3318], ["H", 0.5, 0.8333, 0.3318], ["H", 0.5, 0.3333, 0.3318], ["H", 0.6667, 0.6667, 0.3318], ["H", 0.8333, 0.0, 0.3318], ["H", 0.6667, 0.1667, 0.3318], ["H", 0.8333, 0.5, 0.3318], ["H", 0.0, 0.8333, 0.3318], ["H", 0.0, 0.3333, 0.3318], ["Si", 0.9949, 0.5026, 0.0012], ["Si", 0.1658, 0.8353, 0.0004], ["Si", 0.9987, 0.9984, 0.001], ["Si", 0.1584, 0.3303, 0.9984], ["Si", 0.331, 0.6676, 0.0009], ["Si", 0.3295, 0.1652, 0.9998], ["Si", 0.4949, 0.5013, 0.9998], ["Si", 0.6633, 0.8315, 1.0], ["Si", 0.4977, 0.0008, 0.9997], ["Si", 0.6631, 0.3323, 0.9999], ["Si", 0.8292, 0.6687, 0.9996], ["Si", 0.8332, 0.1669, 0.9991], ["C", 0.1649, 0.668, 0.0135], ["C", 0.332, 0.001, 0.0139], ["C", 0.1642, 0.1673, 0.0131], ["C", 0.3268, 0.4977, 0.0127], ["C", 0.4986, 0.8344, 0.0134], ["C", 0.4964, 0.3337, 0.0124], ["C", 0.6625, 0.6657, 0.0136], ["C", 0.8312, 0.9989, 0.0129], ["C", 0.6659, 0.1666, 0.0127], ["C", 0.8273, 0.5006, 0.0133], ["C", 0.9982, 0.8319, 0.0137], ["C", 0.9966, 0.3347, 0.0131], ["Si", 0.1666, 0.6671, 0.0536], ["Si", 0.3332, 0.0003, 0.0536], ["Si", 0.1664, 0.167, 0.0532], ["Si", 0.3318, 0.4992, 0.0531], ["Si", 0.5, 0.8337, 0.0534], ["Si", 0.4994, 0.3335, 0.0531], ["Si", 0.666, 0.6664, 0.0534], ["Si", 0.8328, 0.9998, 0.0532], ["Si", 0.6668, 0.1666, 0.0531], ["Si", 0.8318, 0.5, 0.0534], ["Si", 0.9998, 0.833, 0.0536], ["Si", 0.9995, 0.3335, 0.0532], ["C", 0.1667, 0.5, 0.0667], ["C", 0.3333, 0.8333, 0.0667], ["C", 0.1667, 1.0, 0.0667], ["C", 0.3333, 0.3333, 0.0667], ["C", 0.5, 0.6667, 0.0667], ["C", 0.5, 0.1667, 0.0667], ["C", 0.6667, 0.5, 0.0667], ["C", 0.8333, 0.8333, 0.0667], ["C", 0.6667, 1.0, 0.0667], ["C", 0.8333, 0.3333, 0.0667], ["C", 0.0, 0.6667, 0.0667], ["C", 0.0, 0.1667, 0.0667], ["Si", 0.1667, 0.5, 0.1069], ["Si", 0.3333, 0.8333, 0.1069], ["Si", 0.1667, 1.0, 0.1069], ["Si", 0.3333, 0.3333, 0.1069], ["Si", 0.5, 0.6667, 0.1069], ["Si", 0.5, 0.1667, 0.1069], ["Si", 0.6667, 0.5, 0.1069], ["Si", 0.8333, 0.8333, 0.1069], ["Si", 0.6667, 1.0, 0.1069], ["Si", 0.8333, 0.3333, 0.1069], ["Si", 0.0, 0.6667, 0.1069], ["Si", 0.0, 0.1667, 0.1069], ["C", 0.1667, 0.6667, 0.1203], ["C", 0.3333, 0.0, 0.1203], ["C", 0.1667, 0.1667, 0.1203], ["C", 0.3333, 0.5, 0.1203], ["C", 0.5, 0.8333, 0.1203], ["C", 0.5, 0.3333, 0.1203], ["C", 0.6667, 0.6667, 0.1203], ["C", 0.8333, 0.0, 0.1203], ["C", 0.6667, 0.1667, 0.1203], ["C", 0.8333, 0.5, 0.1203], ["C", 0.0, 0.8333, 0.1203], ["C", 0.0, 0.3333, 0.1203], ["Si", 0.1667, 0.6667, 0.1603], ["Si", 0.3333, 0.0, 0.1603], ["Si", 0.1667, 0.1667, 0.1603], ["Si", 0.3333, 0.5, 0.1603], ["Si", 0.5, 0.8333, 0.1603], ["Si", 0.5, 0.3333, 0.1603], ["Si", 0.6667, 0.6667, 0.1603], ["Si", 0.8333, 0.0, 0.1603], ["Si", 0.6667, 0.1667, 0.1603], ["Si", 0.8333, 0.5, 0.1603], ["Si", 0.0, 0.8333, 0.1603], ["Si", 0.0, 0.3333, 0.1603], ["C", 1.0, 0.5, 0.1736], ["C", 0.1667, 0.8333, 0.1736], ["C", 0.0, 0.0, 0.1736], ["C", 0.1667, 0.3333, 0.1736], ["C", 0.3333, 0.6667, 0.1736], ["C", 0.3333, 0.1667, 0.1736], ["C", 0.5, 0.5, 0.1736], ["C", 0.6667, 0.8333, 0.1736], ["C", 0.5, 1.0, 0.1736], ["C", 0.6667, 0.3333, 0.1736], ["C", 0.8333, 0.6667, 0.1736], ["C", 0.8333, 0.1667, 0.1736], ["Si", 1.0, 0.5, 0.2138], ["Si", 0.1667, 0.8333, 0.2138], ["Si", 0.0, 0.0, 0.2138], ["Si", 0.1667, 0.3333, 0.2138], ["Si", 0.3333, 0.6667, 0.2138], ["Si", 0.3333, 0.1667, 0.2138], ["Si", 0.5, 0.5, 0.2138], ["Si", 0.6667, 0.8333, 0.2138], ["Si", 0.5, 1.0, 0.2138], ["Si", 0.6667, 0.3333, 0.2138], ["Si", 0.8333, 0.6667, 0.2138], ["Si", 0.8333, 0.1667, 0.2138], ["C", 0.1667, 0.6667, 0.2272], ["C", 0.3333, 0.0, 0.2272], ["C", 0.1667, 0.1667, 0.2272], ["C", 0.3333, 0.5, 0.2272], ["C", 0.5, 0.8333, 0.2272], ["C", 0.5, 0.3333, 0.2272], ["C", 0.6667, 0.6667, 0.2272], ["C", 0.8333, 0.0, 0.2272], ["C", 0.6667, 0.1667, 0.2272], ["C", 0.8333, 0.5, 0.2272], ["C", 0.0, 0.8333, 0.2272], ["C", 0.0, 0.3333, 0.2272], ["H", 0.1667, 0.6667, 0.2499], ["H", 0.3333, 0.0, 0.2499], ["H", 0.1667, 0.1667, 0.2499], ["H", 0.3333, 0.5, 0.2499], ["H", 0.5, 0.8333, 0.2499], ["H", 0.5, 0.3333, 0.2499], ["H", 0.6667, 0.6667, 0.2499], ["H", 0.8333, 0.0, 0.2499], ["H", 0.6667, 0.1667, 0.2499], ["H", 0.8333, 0.5, 0.2499], ["H", 0.0, 0.8333, 0.2499], ["H", 0.0, 0.3333, 0.2499], ["O", 0.8266, 0.686, 0.9651], ["O", 0.645, 0.1826, 0.9103], ["O", 0.1546, 0.6766, 0.9169], ["Nb", 0.5086, 0.9213, 0.7498], ["Ti", 0.3441, 0.0157, 0.6427], ["Ti", 0.0471, 0.0462, 0.6538], ["O", 0.9935, 0.8493, 0.9206], ["O", 0.654, 0.3439, 0.6149], ["Nb", 0.2188, 0.4995, 0.8032], ["Nb", 0.1613, 0.0108, 0.9369], ["Ti", 0.3336, 0.5151, 0.6425], ["O", 0.7855, 0.6491, 0.7043], ["O", 0.1426, 0.1544, 0.9212], ["O", 0.4364, 0.6496, 0.8675], ["O", 0.7984, 0.332, 0.8625], ["O", 0.1411, 0.6618, 0.7509], ["O", 0.4949, 0.303, 0.9111], ["O", 0.3397, 0.6681, 0.6155], ["N", 0.1517, 0.1323, 0.7128], ["Nb", 0.5323, 0.5931, 0.8437], ["Nb", 0.2792, 0.6141, 0.7392], ["O", 0.3437, 0.8465, 0.6586], ["N", 0.4784, 0.3881, 0.7229], ["Nb", 0.0034, 0.9409, 0.7171], ["Nb", 0.1641, 0.8023, 0.7817], ["Nb", 0.8537, 0.6865, 0.6623], ["O", 0.498, 0.9933, 0.6168], ["O", 0.6591, 0.8171, 0.9651], ["O", 0.7315, 0.6072, 0.7627], ["O", 0.8482, 0.1678, 0.9646], ["N", 0.9679, 0.3646, 0.9207], ["O", 0.3249, 0.9997, 0.921], ["Nb", 0.4016, 0.9725, 0.8428], ["Ti", 0.3398, 0.8489, 0.9429], ["Nb", 0.9873, 0.2051, 0.9338], ["O", 0.1795, 0.3625, 0.616], ["O", 0.2678, 0.9423, 0.8142], ["N", 0.176, 0.5133, 0.6595], ["Nb", 0.5266, 0.3466, 0.6428], ["Nb", 0.4675, 0.6381, 0.9371], ["O", 0.3396, 0.6819, 0.9657], ["O", 0.317, 0.518, 0.9144], ["O", 0.1755, 0.8446, 0.9654], ["O", 0.1884, 0.839, 0.6159], ["N", 0.0144, 0.6694, 0.6681], ["O", 0.5347, 0.9345, 0.8282], ["O", 0.3031, 0.8165, 0.8683], ["O", 0.6642, 0.7613, 0.827], ["O", 0.6027, 0.4746, 0.8595], ["Nb", 0.3031, 0.325, 0.7041], ["O", 0.9837, 0.522, 0.9673], ["O", 0.4193, 0.6998, 0.7674], ["O", 0.1973, 0.6622, 0.8053], ["O", 0.361, 0.9407, 0.7642], ["O", 0.6615, 0.0123, 0.6715], ["O", 0.4861, 0.6837, 0.6605], ["Nb", 0.6817, 0.4941, 0.7282], ["O", 0.1857, 0.4353, 0.7675], ["O", 0.6568, 0.9793, 0.7774], ["N", 0.9218, 0.8847, 0.6756], ["O", 0.3239, 0.1536, 0.9649], ["O", 0.6705, 0.4923, 0.6626], ["O", 0.406, 0.7813, 0.7184], ["O", 0.8457, 0.0003, 0.9241], ["Nb", 0.2661, 0.6411, 0.8876], ["O", 0.645, 0.6904, 0.9168], ["O", 0.6605, 0.8574, 0.617], ["O", 0.1351, 0.3137, 0.9639], ["Ti", 0.7197, 0.9548, 0.8121], ["O", 0.9828, 0.201, 0.8859], ["O", 0.84, 0.6813, 0.6199], ["O", 0.8962, 0.2016, 0.7166], ["O", 0.3564, 0.1667, 0.6155], ["O", 0.249, 0.4618, 0.713], ["Nb", 0.5258, 0.1796, 0.9373], ["O", 0.0686, 0.3512, 0.8226], ["O", 0.4977, 0.1614, 0.8587], ["O", 0.0332, 0.2036, 0.6622], ["O", 0.8465, 0.9065, 0.7387], ["O", 0.0194, 0.5146, 0.6163], ["O", 0.5912, 0.0703, 0.7239], ["O", 0.4824, 0.5151, 0.9652], ["O", 0.9837, 0.7437, 0.799], ["Nb", 0.6363, 0.3395, 0.882], ["O", 0.4824, 0.4803, 0.6161], ["O", 0.7926, 0.4891, 0.9061], ["O", 0.003, 0.9915, 0.9661], ["O", 0.3604, 0.3654, 0.6633], ["Nb", 0.9597, 0.5235, 0.9276], ["O", 0.8627, 0.1984, 0.6158], ["O", 0.8515, 0.3203, 0.6661], ["Nb", 0.814, 0.8223, 0.937], ["Nb", 0.7574, 0.204, 0.6998], ["O", 0.2052, 0.0227, 0.6611], ["O", 0.6514, 0.3188, 0.9649], ["Nb", 0.8822, 0.8042, 0.7726], ["O", 0.1184, 0.498, 0.8684], ["O", 0.4398, 0.793, 0.9183], ["O", 0.0072, 0.0062, 0.6165], ["O", 0.8725, 0.9387, 0.796], ["O", 0.3886, 0.4928, 0.8168], ["O", 0.8231, 0.1112, 0.8343], ["O", 0.7483, 0.366, 0.7202], ["Nb", 0.9401, 0.2797, 0.8566], ["Nb", 0.1573, 0.6694, 0.6451], ["N", 0.0622, 0.8661, 0.7505], ["Ti", 0.9894, 0.326, 0.6435], ["Nb", 0.5439, 0.8714, 0.6473], ["N", 0.4861, 0.0001, 0.9631], ["O", 0.4917, 0.1768, 0.6619]]}, "structure_after_r2scan": {"lattice_angstrom": [[9.228, 5.328, 0.0], [-9.228, 5.328, 0.0], [0.0, 0.0, 47.115]], "sites_fractional": [["Si", 0.004, 0.5014, 0.5813], ["Si", 0.1712, 0.8343, 0.5811], ["Si", 0.0029, 0.0015, 0.5819], ["Si", 0.1706, 0.3378, 0.5812], ["Si", 0.3371, 0.6675, 0.5804], ["Si", 0.3382, 0.1668, 0.5808], ["Si", 0.5001, 0.4976, 0.5813], ["Si", 0.6683, 0.8368, 0.5816], ["Si", 0.5024, 0.9993, 0.5815], ["Si", 0.6683, 0.3353, 0.5809], ["Si", 0.8351, 0.6683, 0.5842], ["Si", 0.8408, 0.1715, 0.582], ["C", 0.1696, 0.6676, 0.568], ["C", 0.3364, 0.0004, 0.5678], ["C", 0.1702, 0.1687, 0.569], ["C", 0.337, 0.5017, 0.5676], ["C", 0.5023, 0.8345, 0.5677], ["C", 0.5021, 0.3339, 0.5674], ["C", 0.6687, 0.6678, 0.5699], ["C", 0.8363, 0.0019, 0.5687], ["C", 0.6699, 0.1678, 0.5693], ["C", 0.8364, 0.5027, 0.5693], ["C", 0.0019, 0.8333, 0.5694], ["C", 0.0039, 0.3363, 0.5676], ["Si", 0.167, 0.6666, 0.5281], ["Si", 0.3338, 0.9999, 0.528], ["Si", 0.1672, 0.167, 0.5285], ["Si", 0.3339, 0.5002, 0.5279], ["Si", 0.5003, 0.8335, 0.528], ["Si", 0.5001, 0.3333, 0.5278], ["Si", 0.6672, 0.6668, 0.5289], ["Si", 0.8338, 0.0003, 0.5285], ["Si", 0.6672, 0.1667, 0.5286], ["Si", 0.8339, 0.5009, 0.5287], ["Si", 0.9998, 0.8328, 0.5288], ["Si", 0.0006, 0.3338, 0.5281], ["C", 0.1667, 0.5, 0.515], ["C", 0.3333, 0.8333, 0.515], ["C", 0.1667, 1.0, 0.515], ["C", 0.3333, 0.3333, 0.515], ["C", 0.5, 0.6667, 0.515], ["C", 0.5, 0.1667, 0.515], ["C", 0.6667, 0.5, 0.515], ["C", 0.8333, 0.8333, 0.515], ["C", 0.6667, 1.0, 0.515], ["C", 0.8333, 0.3333, 0.515], ["C", 0.0, 0.6667, 0.515], ["C", 0.0, 0.1667, 0.515], ["Si", 0.1667, 0.5, 0.4748], ["Si", 0.3333, 0.8333, 0.4748], ["Si", 0.1667, 1.0, 0.4748], ["Si", 0.3333, 0.3333, 0.4748], ["Si", 0.5, 0.6667, 0.4748], ["Si", 0.5, 0.1667, 0.4748], ["Si", 0.6667, 0.5, 0.4748], ["Si", 0.8333, 0.8333, 0.4748], ["Si", 0.6667, 1.0, 0.4748], ["Si", 0.8333, 0.3333, 0.4748], ["Si", 0.0, 0.6667, 0.4748], ["Si", 0.0, 0.1667, 0.4748], ["C", 0.1667, 0.6667, 0.4614], ["C", 0.3333, 0.0, 0.4614], ["C", 0.1667, 0.1667, 0.4614], ["C", 0.3333, 0.5, 0.4614], ["C", 0.5, 0.8333, 0.4614], ["C", 0.5, 0.3333, 0.4614], ["C", 0.6667, 0.6667, 0.4614], ["C", 0.8333, 0.0, 0.4614], ["C", 0.6667, 0.1667, 0.4614], ["C", 0.8333, 0.5, 0.4614], ["C", 0.0, 0.8333, 0.4614], ["C", 0.0, 0.3333, 0.4614], ["Si", 0.1667, 0.6667, 0.4213], ["Si", 0.3333, 0.0, 0.4213], ["Si", 0.1667, 0.1667, 0.4213], ["Si", 0.3333, 0.5, 0.4213], ["Si", 0.5, 0.8333, 0.4213], ["Si", 0.5, 0.3333, 0.4213], ["Si", 0.6667, 0.6667, 0.4213], ["Si", 0.8333, 0.0, 0.4213], ["Si", 0.6667, 0.1667, 0.4213], ["Si", 0.8333, 0.5, 0.4213], ["Si", 0.0, 0.8333, 0.4213], ["Si", 0.0, 0.3333, 0.4213], ["C", 1.0, 0.5, 0.4081], ["C", 0.1667, 0.8333, 0.4081], ["C", 0.0, 0.0, 0.4081], ["C", 0.1667, 0.3333, 0.4081], ["C", 0.3333, 0.6667, 0.4081], ["C", 0.3333, 0.1667, 0.4081], ["C", 0.5, 0.5, 0.4081], ["C", 0.6667, 0.8333, 0.4081], ["C", 0.5, 1.0, 0.4081], ["C", 0.6667, 0.3333, 0.4081], ["C", 0.8333, 0.6667, 0.4081], ["C", 0.8333, 0.1667, 0.4081], ["Si", 1.0, 0.5, 0.3679], ["Si", 0.1667, 0.8333, 0.3679], ["Si", 0.0, 0.0, 0.3679], ["Si", 0.1667, 0.3333, 0.3679], ["Si", 0.3333, 0.6667, 0.3679], ["Si", 0.3333, 0.1667, 0.3679], ["Si", 0.5, 0.5, 0.3679], ["Si", 0.6667, 0.8333, 0.3679], ["Si", 0.5, 1.0, 0.3679], ["Si", 0.6667, 0.3333, 0.3679], ["Si", 0.8333, 0.6667, 0.3679], ["Si", 0.8333, 0.1667, 0.3679], ["C", 0.1667, 0.6667, 0.3545], ["C", 0.3333, 0.0, 0.3545], ["C", 0.1667, 0.1667, 0.3545], ["C", 0.3333, 0.5, 0.3545], ["C", 0.5, 0.8333, 0.3545], ["C", 0.5, 0.3333, 0.3545], ["C", 0.6667, 0.6667, 0.3545], ["C", 0.8333, 0.0, 0.3545], ["C", 0.6667, 0.1667, 0.3545], ["C", 0.8333, 0.5, 0.3545], ["C", 0.0, 0.8333, 0.3545], ["C", 0.0, 0.3333, 0.3545], ["H", 0.1667, 0.6667, 0.3318], ["H", 0.3333, 0.0, 0.3318], ["H", 0.1667, 0.1667, 0.3318], ["H", 0.3333, 0.5, 0.3318], ["H", 0.5, 0.8333, 0.3318], ["H", 0.5, 0.3333, 0.3318], ["H", 0.6667, 0.6667, 0.3318], ["H", 0.8333, 0.0, 0.3318], ["H", 0.6667, 0.1667, 0.3318], ["H", 0.8333, 0.5, 0.3318], ["H", 0.0, 0.8333, 0.3318], ["H", 0.0, 0.3333, 0.3318], ["Si", 0.9939, 0.4987, 0.0006], ["Si", 0.1653, 0.8329, 0.0004], ["Si", 0.9985, 0.9969, 0.0012], ["Si", 0.1594, 0.3285, 0.9997], ["Si", 0.3307, 0.6655, 0.0009], ["Si", 0.329, 0.1628, 0.9998], ["Si", 0.4949, 0.4997, 0.0001], ["Si", 0.6635, 0.8299, 0.0], ["Si", 0.497, 0.9983, 0.9996], ["Si", 0.6623, 0.3298, 0.9996], ["Si", 0.829, 0.6671, 0.9997], ["Si", 0.8324, 0.1645, 0.0002], ["C", 0.1637, 0.6652, 0.0131], ["C", 0.3315, 0.999, 0.0138], ["C", 0.1644, 0.1649, 0.0134], ["C", 0.3274, 0.4967, 0.013], ["C", 0.4985, 0.8323, 0.0133], ["C", 0.4961, 0.332, 0.0122], ["C", 0.6625, 0.6641, 0.0137], ["C", 0.8309, 0.9968, 0.0132], ["C", 0.665, 0.1647, 0.0128], ["C", 0.8274, 0.4986, 0.0128], ["C", 0.9981, 0.8306, 0.0136], ["C", 0.9965, 0.3331, 0.0135], ["Si", 0.1662, 0.6664, 0.0534], ["Si", 0.333, 0.9998, 0.0535], ["Si", 0.1665, 0.1663, 0.0534], ["Si", 0.332, 0.4992, 0.0533], ["Si", 0.5001, 0.8335, 0.0534], ["Si", 0.4993, 0.3331, 0.053], ["Si", 0.6659, 0.6661, 0.0534], ["Si", 0.8327, 0.9991, 0.0534], ["Si", 0.6664, 0.1662, 0.0531], ["Si", 0.8317, 0.4996, 0.0532], ["Si", 0.9998, 0.8328, 0.0535], ["Si", 0.9995, 0.3333, 0.0534], ["C", 0.1667, 0.5, 0.0667], ["C", 0.3333, 0.8333, 0.0667], ["C", 0.1667, 1.0, 0.0667], ["C", 0.3333, 0.3333, 0.0667], ["C", 0.5, 0.6667, 0.0667], ["C", 0.5, 0.1667, 0.0667], ["C", 0.6667, 0.5, 0.0667], ["C", 0.8333, 0.8333, 0.0667], ["C", 0.6667, 1.0, 0.0667], ["C", 0.8333, 0.3333, 0.0667], ["C", 0.0, 0.6667, 0.0667], ["C", 0.0, 0.1667, 0.0667], ["Si", 0.1667, 0.5, 0.1069], ["Si", 0.3333, 0.8333, 0.1069], ["Si", 0.1667, 1.0, 0.1069], ["Si", 0.3333, 0.3333, 0.1069], ["Si", 0.5, 0.6667, 0.1069], ["Si", 0.5, 0.1667, 0.1069], ["Si", 0.6667, 0.5, 0.1069], ["Si", 0.8333, 0.8333, 0.1069], ["Si", 0.6667, 1.0, 0.1069], ["Si", 0.8333, 0.3333, 0.1069], ["Si", 0.0, 0.6667, 0.1069], ["Si", 0.0, 0.1667, 0.1069], ["C", 0.1667, 0.6667, 0.1203], ["C", 0.3333, 0.0, 0.1203], ["C", 0.1667, 0.1667, 0.1203], ["C", 0.3333, 0.5, 0.1203], ["C", 0.5, 0.8333, 0.1203], ["C", 0.5, 0.3333, 0.1203], ["C", 0.6667, 0.6667, 0.1203], ["C", 0.8333, 0.0, 0.1203], ["C", 0.6667, 0.1667, 0.1203], ["C", 0.8333, 0.5, 0.1203], ["C", 0.0, 0.8333, 0.1203], ["C", 0.0, 0.3333, 0.1203], ["Si", 0.1667, 0.6667, 0.1603], ["Si", 0.3333, 0.0, 0.1603], ["Si", 0.1667, 0.1667, 0.1603], ["Si", 0.3333, 0.5, 0.1603], ["Si", 0.5, 0.8333, 0.1603], ["Si", 0.5, 0.3333, 0.1603], ["Si", 0.6667, 0.6667, 0.1603], ["Si", 0.8333, 0.0, 0.1603], ["Si", 0.6667, 0.1667, 0.1603], ["Si", 0.8333, 0.5, 0.1603], ["Si", 0.0, 0.8333, 0.1603], ["Si", 0.0, 0.3333, 0.1603], ["C", 1.0, 0.5, 0.1736], ["C", 0.1667, 0.8333, 0.1736], ["C", 0.0, 0.0, 0.1736], ["C", 0.1667, 0.3333, 0.1736], ["C", 0.3333, 0.6667, 0.1736], ["C", 0.3333, 0.1667, 0.1736], ["C", 0.5, 0.5, 0.1736], ["C", 0.6667, 0.8333, 0.1736], ["C", 0.5, 1.0, 0.1736], ["C", 0.6667, 0.3333, 0.1736], ["C", 0.8333, 0.6667, 0.1736], ["C", 0.8333, 0.1667, 0.1736], ["Si", 1.0, 0.5, 0.2138], ["Si", 0.1667, 0.8333, 0.2138], ["Si", 0.0, 0.0, 0.2138], ["Si", 0.1667, 0.3333, 0.2138], ["Si", 0.3333, 0.6667, 0.2138], ["Si", 0.3333, 0.1667, 0.2138], ["Si", 0.5, 0.5, 0.2138], ["Si", 0.6667, 0.8333, 0.2138], ["Si", 0.5, 1.0, 0.2138], ["Si", 0.6667, 0.3333, 0.2138], ["Si", 0.8333, 0.6667, 0.2138], ["Si", 0.8333, 0.1667, 0.2138], ["C", 0.1667, 0.6667, 0.2272], ["C", 0.3333, 0.0, 0.2272], ["C", 0.1667, 0.1667, 0.2272], ["C", 0.3333, 0.5, 0.2272], ["C", 0.5, 0.8333, 0.2272], ["C", 0.5, 0.3333, 0.2272], ["C", 0.6667, 0.6667, 0.2272], ["C", 0.8333, 0.0, 0.2272], ["C", 0.6667, 0.1667, 0.2272], ["C", 0.8333, 0.5, 0.2272], ["C", 0.0, 0.8333, 0.2272], ["C", 0.0, 0.3333, 0.2272], ["H", 0.1667, 0.6667, 0.2499], ["H", 0.3333, 0.0, 0.2499], ["H", 0.1667, 0.1667, 0.2499], ["H", 0.3333, 0.5, 0.2499], ["H", 0.5, 0.8333, 0.2499], ["H", 0.5, 0.3333, 0.2499], ["H", 0.6667, 0.6667, 0.2499], ["H", 0.8333, 0.0, 0.2499], ["H", 0.6667, 0.1667, 0.2499], ["H", 0.8333, 0.5, 0.2499], ["H", 0.0, 0.8333, 0.2499], ["H", 0.0, 0.3333, 0.2499], ["O", 0.826, 0.6844, 0.9653], ["O", 0.6463, 0.1685, 0.9106], ["O", 0.1533, 0.6631, 0.9172], ["Nb", 0.5028, 0.8813, 0.7482], ["Ti", 0.3404, 0.005, 0.642], ["Ti", 0.0409, 0.0337, 0.6539], ["O", 0.9922, 0.8452, 0.9208], ["O", 0.6557, 0.3434, 0.6155], ["Nb", 0.2613, 0.4999, 0.8005], ["Nb", 0.1614, 0.0049, 0.937], ["Ti", 0.3312, 0.5033, 0.6418], ["O", 0.8088, 0.6473, 0.7049], ["O", 0.1418, 0.1489, 0.9211], ["O", 0.4061, 0.6011, 0.8651], ["O", 0.7945, 0.3075, 0.86], ["O", 0.1341, 0.6238, 0.7494], ["O", 0.4951, 0.2874, 0.9098], ["O", 0.3418, 0.6661, 0.6156], ["N", 0.1333, 0.0899, 0.7112], ["Nb", 0.5482, 0.5856, 0.8459], ["Nb", 0.264, 0.5691, 0.7381], ["O", 0.3424, 0.8378, 0.6585], ["N", 0.4594, 0.3712, 0.7183], ["Nb", 0.9873, 0.8964, 0.7157], ["Nb", 0.1568, 0.7704, 0.781], ["Nb", 0.8464, 0.6735, 0.6612], ["O", 0.4942, 0.9858, 0.6165], ["O", 0.6617, 0.8172, 0.965], ["O", 0.7166, 0.563, 0.7584], ["O", 0.846, 0.1632, 0.9658], ["N", 0.9766, 0.3433, 0.9191], ["O", 0.3215, 0.991, 0.9207], ["Nb", 0.3991, 0.9545, 0.8406], ["Ti", 0.3394, 0.8425, 0.9424], ["Nb", 0.9891, 0.1935, 0.9372], ["O", 0.178, 0.3581, 0.6157], ["O", 0.259, 0.9164, 0.8124], ["N", 0.1765, 0.5073, 0.6595], ["Nb", 0.5235, 0.3373, 0.643], ["Nb", 0.4641, 0.6321, 0.937], ["O", 0.339, 0.678, 0.9657], ["O", 0.313, 0.5092, 0.9151], ["O", 0.1742, 0.8399, 0.9653], ["O", 0.1876, 0.8344, 0.6159], ["N", 0.0151, 0.6684, 0.6668], ["O", 0.537, 0.9217, 0.8266], ["O", 0.3056, 0.8031, 0.8671], ["O", 0.6782, 0.7722, 0.8383], ["O", 0.6147, 0.4606, 0.8601], ["Nb", 0.2763, 0.2878, 0.7011], ["O", 0.9803, 0.5063, 0.9662], ["O", 0.4042, 0.6579, 0.7682], ["O", 0.2031, 0.6391, 0.8039], ["O", 0.3557, 0.8985, 0.7632], ["O", 0.6552, 0.9952, 0.6697], ["O", 0.485, 0.6704, 0.6597], ["Nb", 0.667, 0.4698, 0.7219], ["O", 0.1901, 0.4035, 0.7676], ["O", 0.6505, 0.9359, 0.7759], ["N", 0.9048, 0.8685, 0.6734], ["O", 0.3218, 0.1488, 0.9648], ["O", 0.6587, 0.4784, 0.6668], ["O", 0.4082, 0.7342, 0.7183], ["O", 0.8475, 0.9964, 0.9239], ["Nb", 0.2597, 0.6254, 0.8862], ["O", 0.6435, 0.684, 0.9167], ["O", 0.659, 0.8488, 0.6162], ["O", 0.1388, 0.3109, 0.9653], ["Ti", 0.7209, 0.9361, 0.8113], ["O", 0.9836, 0.1809, 0.8762], ["O", 0.8328, 0.6698, 0.6193], ["O", 0.8765, 0.1652, 0.7152], ["O", 0.357, 0.1625, 0.6156], ["O", 0.2094, 0.4116, 0.7117], ["Nb", 0.5261, 0.1742, 0.9368], ["O", 0.1283, 0.3603, 0.8252], ["O", 0.4913, 0.1384, 0.8577], ["O", 0.0448, 0.201, 0.6632], ["O", 0.8399, 0.8703, 0.7391], ["O", 0.0172, 0.5071, 0.6163], ["O", 0.5799, 0.0334, 0.7231], ["O", 0.4821, 0.5128, 0.9654], ["O", 0.97, 0.6941, 0.7973], ["Nb", 0.6436, 0.316, 0.8802], ["O", 0.4835, 0.4756, 0.6162], ["O", 0.7971, 0.467, 0.9054], ["O", 0.0023, 0.9917, 0.966], ["O", 0.3513, 0.349, 0.6617], ["Nb", 0.9629, 0.5025, 0.9263], ["O", 0.8643, 0.1907, 0.6161], ["O", 0.852, 0.305, 0.6668], ["Nb", 0.8116, 0.8161, 0.9371], ["Nb", 0.7415, 0.1725, 0.6979], ["O", 0.199, 0.0101, 0.6602], ["O", 0.6496, 0.3129, 0.9647], ["Nb", 0.868, 0.7537, 0.771], ["O", 0.0993, 0.4925, 0.8687], ["O", 0.439, 0.7859, 0.9175], ["O", 0.0054, 0.0022, 0.6164], ["O", 0.8447, 0.8721, 0.7961], ["O", 0.4442, 0.5093, 0.8129], ["O", 0.8402, 0.1152, 0.8236], ["O", 0.7211, 0.3329, 0.717], ["Nb", 0.9548, 0.2741, 0.85], ["Nb", 0.1551, 0.6609, 0.6445], ["N", 0.0557, 0.828, 0.7501], ["Ti", 0.9906, 0.3169, 0.6436], ["Nb", 0.536, 0.8538, 0.6454], ["N", 0.4832, 0.9928, 0.963], ["O", 0.4883, 0.1673, 0.6617]]}, "definitions": "The barrier for holes is the channel's valence edge less the insulator's, and that for electrons is the insulator's conduction edge less the channel's. By our own rule, the glass's valence edge passes over one filled level for every 20 anions, which in oxides usually puts it 0.2 to 0.7 eV under the highest, and with nitrogen can put it further. Its conduction edge passes over up to as many empty levels that are spread over fewer than ten atoms.", "run_times": ["r²SCAN and HSE06 on the channel's crystal (8 atoms): 8 s on 16 vCPUs (Intel Xeon).", "melt, quench and vibrations of the glass with PET-MAD, 6 runs (102 atoms): 1,437 to 2,042 s each on 4 vCPUs (AMD EPYC, Intel Xeon).", "r²SCAN relaxation of the glass in the DFT code, 6 runs (102 atoms): 473 to 756 s each on 16 vCPUs (AMD EPYC, Intel Xeon).", "levels of the glass in the DFT code, once with HSE06 and twice with dielectric-dependent PBE0, 6 runs (102 atoms): 294 to 626 s each on 16 vCPUs (AMD EPYC, Intel Xeon).", "melt and quench of the insulator on the channel with PET-MAD, 10 runs (278 atoms): 793 to 4,846 s each on 16 vCPUs (AMD EPYC, Intel Xeon).", "r²SCAN relaxation of the stack in the DFT code, 10 runs (374 atoms): 281 to 1,513 s each on 16 vCPUs (AMD EPYC, Intel Xeon)."]}